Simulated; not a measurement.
{"formula": "Li4MnSbO6", "space_group": "C2", "property": "band gap", "method": {"name": "HSE06, without phonons or spin–orbit coupling, but for the values that name the coupling", "program": "dft", "known_error": "In our tests on 44 magnetic insulators of 3d metals, HSE06 missed the measured gap, mostly an edge of absorption, by 0.7 eV on average, and was usually too wide."}, "notes": ["Whether the gap is direct is judged in the zone of the magnetic cell, which is twice as large as the crystal's primitive cell and folds its bands.", "Excitations within a partly filled d shell can absorb light far below this gap.", "That is with the moments along c, and is only an estimate, since a magnet's band edges may be other states in the two methods.", "The remaining notes are on the crystal's structure and ground state.", "r²SCAN+U can choose the wrong magnetic order, or give one to a crystal that really has none."], "structure": {"cell": {"a": 5.094, "b": 9.048, "c": 5.096, "beta": 108.11}, "sites": [["Li", "2a", 0, 0, 0], ["Li", "2a", 0, 0.3141, 0], ["Li", "2a", 0, 0.6567, 0], ["Li", "2b", 0, 0.1589, 0.5], ["Mn", "2b", 0, 0.8276, 0.5], ["Sb", "2b", 0, 0.4952, 0.5], ["O", "4c", 0.2295, 0.6516, 0.7359], ["O", "4c", 0.237, 0.4841, 0.2608], ["O", "4c", 0.2446, 0.8362, 0.2804]], "relaxed_in": "r²SCAN+U (U = 1.7 eV on Mn)", "starting_structure": "a calculated one from the Open Quantum Materials Database"}, "values": {"band_gap_eV": 2.82, "gap_type": "indirect", "least_direct_gap_eV": 2.9, "band_gap_with_spin_orbit_eV": 2.82, "sizes_of_the_largest_moments_within_atomic_spheres_μB": {"Mn": 3.33}}, "ground_state": {"method": "r²SCAN+U", "program": "dft", "energy_above_hull_meV_per_atom": 8, "band_gap_eV": 1.33, "band_gap_with_spin_orbit_eV": 1.33, "magnetic_order": "antiferromagnetic"}, "notes_on_the_results": {"notes": ["Spin–orbit coupling doesn't change the gap in r²SCAN+U on this structure, and so is taken not to change HSE06's."]}, "run_times": {"this_property": ["HSE06 single point with band energies (24 atoms, 32 k-points, bands at 5 k-points, spin-polarised): 74 s on 16 vCPUs (AMD EPYC)."]}}